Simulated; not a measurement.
{"formula": "Al2SbAs", "space_group": "P-4m2", "property": "a dopant's or impurity's charge states, levels and formation energy", "of": {"defect": "H on As's site"}, "series": ["Guests on As's site in Al2SbAs (P-4m2)", "H on As's site in different crystals"], "results": {"r²SCAN+rVV10": {"method": {"name": "r²SCAN+rVV10 supercell at one k-point, searched from several starting structures in PBEsol, corrected for its size, and set against HSE06's band edges, with the energies of the states that are stable or nearly so from a larger supercell of 96 atoms at four k-points", "program": "VASP 6.6.1 for the supercells and the alignment of the band edges, and our DFT code for the host's permittivities, gap in HSE06 and competing phases, with our own scripts for the search, the relaxations and the size correction", "known_error": "As it's run here, against 16 measured levels of s and p elements on a site (12 in Si or Ge), this method was 0.09 eV off on average, or 7% of the gap (34% at worst), where guessing mid-gap is 31% off. That passed our mark. It gave no value for 2 more. The tests of the method as it's run here weren't blind: the calculation, and our rules for which values count, were refined after results on those cases had been seen, though nothing was fitted to them. Formation energies were checked only for 8 interstitial 3d metals in Si, and were 0.43 eV (16%) from measured ones on average, and mostly too low.", "formation_energies": "They are VASP's, all raised by 0.02 eV, which is our DFT code's difference from it on single points at a charge of 0, each with its own elements. That is because VASP's PAW files here are lighter."}, "values": {"host_band_gap_in_HSE06_eV": 1.33, "stable_charges": [2, 0, -1], "transition_levels": [{"charges": "+2/0", "above_valence_band_eV": 0.37, "below_conduction_band_eV": 0.96}, {"charges": "0/-1", "above_valence_band_eV": 1.3, "below_conduction_band_eV": 0.04}], "formation_energy_with_fermi_level_at_valence_band_top_eV": {"+2": 2.14, "+1": 2.75, "0": 2.89, "-1": 4.18, "-2": 5.55, "-3": 7.77}, "formation_energy_with_fermi_level_in_mid_gap_eV": 2.89, "growth_for_these_energies": {"favours_the_defect": "most", "chemical_potentials_from_elements_at_0_K_eV": {"H": -0.71, "As": -1.22}, "in_equilibrium_with": ["the phases into which the crystal would decompose, in its place", "elemental Al", "H₂ gas at 1000 K and 1 bar", "solid AlAs from the Materials Project"]}, "unpaired_electrons": {"+2": 0, "0": 0, "-1": 1}, "capture_of_a_carrier": {"check_of_the_relaxation_energy": {"method": "r²SCAN+rVV10 in VASP, on its own structures, corrected for each cell's size", "in_the_first_supercell_at_one_k_point_eV": 0.44, "in_96_atoms_with_four_k_points_eV": 0.37, "note": "If the defect's level is nearly degenerate, those four can hide a real Jahn–Teller distortion, and that cell's value may itself be too low."}, "charge_before": 2, "captures": "electron", "zero_phonon_line_eV": 0.72, "relaxation_energy_eV": 0.44, "classical_barrier_to_nonradiative_capture_eV": 0.05, "emission_peak_if_radiative_eV": null, "emission_width_at_300_K_eV": null}}, "bader_charges": {"method": "Bader's partition of r²SCAN+rVV10's density in our DFT code, on VASP's structures and spins, in units of e. They are usually much smaller than formal charges.", "by_the_cell's_charge": {"+2": {"guest": -0.81, "atom_that_it_replaces": -2.06, "nearest_neighbours": [{"element": "Al", "count": 2, "mean_charge": 1.97, "in_the_perfect_crystal": 1.99}]}, "0": {"guest": -0.84, "atom_that_it_replaces": -2.06, "nearest_neighbours": [{"element": "Al", "count": 2, "mean_charge": 1.94, "in_the_perfect_crystal": 1.99}]}, "−1": {"guest": -0.83, "atom_that_it_replaces": -2.06, "nearest_neighbours": [{"element": "Al", "count": 1, "mean_charge": 2.01, "in_the_perfect_crystal": 1.99}]}}}, "second_code": {"method": "Our DFT code repeated the stable states in r²SCAN+rVV10 as single points on VASP's structures and spins, with its own PAW files and its own energies of the elements. It then searched each for a lower electronic state, with the spin free and the atoms held. The structures, the band edges, any change in a larger supercell and any hydrogen-like estimate are taken from the first calculation, so those aren't checked.", "levels_above_valence_band": {"(+2/0)": {"VASP_eV": 0.37, "dft_eV": 0.4, "difference_as_percent_of_the_gap": 2.2}, "(0/−1)": {"VASP_eV": 1.3, "dft_eV": 1.32, "difference_as_percent_of_the_gap": 1.7}}, "formation_energy_from_the_elements_in_mid_gap": {"VASP_eV": 3.37, "dft_eV": 3.39, "difference_as_percent": 0.6}, "search_by_charge": {"+2": "It found no state more than 0.05 eV lower.", "0": "It found no state more than 0.05 eV lower.", "−1": "It found no state more than 0.05 eV lower."}}, "g0w0": {"method": "Our DFT code ran G₀W₀ from r²SCAN, without spin–orbit coupling, on the host's own cell, with a k-mesh of 4×4×3, and on the defect's closed shells, with the supercell's 48 sites and one k-point. A closed shell's quasiparticle gives the level with the atoms held, and our own code corrects that for the cell's size, taking its charge as a point. VASP's energy of the relaxation that follows is added where an electron leaves, and subtracted where one arrives. A level that takes several electrons at once is the mean of its steps. These levels weren't converged in the cell's size or checked against measurements, and a d or f level can depend strongly on the functional from which G₀W₀ starts.", "host's_gap_eV": 1.6, "levels": {"(+2/0)": {"r²SCAN+rVV10's_level_as_percent_of_HSE06's_gap": 28, "G₀W₀'s_level_above_its_valence_band_eV": 0.44, "as_percent_of_its_gap": 28, "steps": [{"from_charge": 2, "to_charge": 1, "G₀W₀'s_level_with_the_atoms_held_eV": 1.21, "r²SCAN+rVV10's_relaxation_energy_eV": 0.44, "change_in_a_larger_supercell_eV": 0.01}, {"from_charge": 0, "to_charge": 1, "G₀W₀'s_level_with_the_atoms_held_eV": -0.1, "r²SCAN+rVV10's_relaxation_energy_eV": 0.35, "change_in_a_larger_supercell_eV": -0.16}]}, "(0/−1)": {"r²SCAN+rVV10's_level_as_percent_of_HSE06's_gap": 97, "G₀W₀'s_level_above_its_valence_band_eV": 1.49, "as_percent_of_its_gap": 93, "steps": [{"from_charge": 0, "to_charge": -1, "G₀W₀'s_level_with_the_atoms_held_eV": 1.75, "r²SCAN+rVV10's_relaxation_energy_eV": 0.31, "change_in_a_larger_supercell_eV": 0.05}]}}}}, "HSE06": {"method": {"name": "HSE06 supercell at one k-point, with the atoms relaxed from where r²SCAN+rVV10 left them after a search in PBEsol, and corrected for its size, with r²SCAN+rVV10's changes of energy in a larger supercell of 96 atoms at four k-points", "program": "Our DFT code, after the semilocal runs in VASP 6.6.1, with our own scripts for the search, the relaxations and the size correction", "known_error": "As it's run here, against 18 measured levels of s and p elements on a site (13 in Si or Ge), this method was 0.08 eV off on average, or 9% of the gap (36% at worst), and mostly too high, where guessing mid-gap is 32% off. That passed our mark. The tests of the method as it's run here weren't blind: the calculation, and our rules for which values count, were refined after results on those cases had been seen, though nothing was fitted to them."}, "values": {"host_band_gap_eV": 1.34, "stable_charges": [2, 0, -2], "further_charges_may_be_stable": true, "transition_levels": [{"charges": "+2/0", "above_valence_band_eV": 0.41, "below_conduction_band_eV": 0.93}, {"charges": "0/-2", "above_valence_band_eV": 1.29, "below_conduction_band_eV": 0.05}]}}, "DD-RSH-CAM": {"method": {"name": "DD-RSH-CAM supercell at one k-point, with the atoms relaxed from where r²SCAN+rVV10 left them after a search in PBEsol, and corrected for its size, with r²SCAN+rVV10's changes of energy in a larger supercell of 96 atoms at four k-points", "program": "Our DFT code, after the semilocal runs in VASP 6.6.1, with our own scripts for the search, the relaxations and the size correction", "known_error": "As it's run here, against 16 measured levels of s and p elements on a site (13 in Si or Ge), this method was 0.10 eV off on average, or 10% of the gap (42% at worst), and mostly too high, where guessing mid-gap is 31% off. That passed our mark. It gave no value for 2 more. The tests of the method as it's run here weren't blind: the calculation, and our rules for which values count, were refined after results on those cases had been seen, though nothing was fitted to them."}, "values": {"host_band_gap_eV": 1.42, "stable_charges": [2, 0, -2], "further_charges_may_be_stable": true, "transition_levels": [{"charges": "+2/0", "above_valence_band_eV": 0.41, "below_conduction_band_eV": 1.01}, {"charges": "0/-2", "above_valence_band_eV": 1.31, "below_conduction_band_eV": 0.11}]}}}, "formation_energy_from_the_elements_in_mid_gap": {"about": "The guest comes from its element at 0 K, and any atom that it replaces returns to its own, so no compound limits their chemical potentials. The Fermi level is in the middle of HSE06's gap, and each method has its own lowest charge there. The elements have r²SCAN's structures and magnetic orders in each method, but for weak moments and moves worth under 0.05 eV, and any change that r²SCAN found in a larger supercell is added in each. Unless it's noted otherwise, the r²SCAN and rev-vdW-DF2 values are VASP's, shifted by our DFT code's difference from it on single points in r²SCAN. The HSE06 value comes from the same code and supercells as its levels, with no dispersion forces. The rev-vdW-DF2 value comes from single points in VASP on r²SCAN's structures and spins, at each charge within 0.5 eV of the lowest in r²SCAN. HSE06's and rev-vdW-DF2's formation energies haven't been checked against measurements.", "r²SCAN+rVV10": {"program": "VASP, shifted towards our DFT code", "charge": 0, "energy_eV": 3.39}, "HSE06": {"program": "our DFT code", "charge": 0, "energy_eV": 3.4, "by_charge_with_fermi_level_at_valence_band_top_eV": {"+2": 2.58, "0": 3.4, "−2": 5.98}}, "rev-vdW-DF2": {"program": "VASP, shifted towards our DFT code", "charge": 0, "energy_eV": 2.82}, "agreement": {"on_the_sign": "they agree", "spread_eV": 0.58, "spread_as_percent_of_the_mean_size": 18}}, "explaining_quantities": {"about": "These are for the first supercell, and the charges that came out stable, except those whose energy is only an estimate. Each functional relaxes from the last one's structure, and stops once it's predicted to gain under 8 meV more (16 in r²SCAN, after its first step), so distances may be a few hundredths of an Å off its own minimum, or still the last one's. One k-point can split bonds that should be equal, by as much as 6% for a soft centre in a narrow gap, and so a splitting of that size doesn't show a real distortion. A guest's move off its site may be false too. Orbitals are Kohn–Sham ones at the supercell's one k-point, which misses the band edges, and count from that functional's own valence-band top with no correction for the cell's charge, so they aren't transition levels. The nearest atoms needn't all be bonded.", "host_band_edges_on_r²SCAN+rVV10's_structure_with_the_mean_potentials_aligned": {"r²SCAN+rVV10": {"valence_band_top_eV": 0.0, "conduction_band_bottom_eV": 1.02}, "HSE06": {"valence_band_top_eV": -0.25, "conduction_band_bottom_eV": 1.08}}, "host_static_permittivity_in_r²SCAN_principal_values": [11.1, 11.1, 11.2], "r²SCAN+rVV10": {"moments_and_shares": "within VASP's atomic spheres", "nearest_atoms_of_the_replaced_atom_Å": {"Al": [2.49, 2.49, 2.49, 2.5]}, "by_charge": {"+2": {"nearest_atoms_Å": {"Al": [1.87, 1.88], "As": [3.48, 3.48]}, "guest_off_its_site_Å": 1.11, "largest_move_of_a_host_atom_Å": 0.72, "the_cell's_moment_μB": 0, "highest_filled_orbital": {"eV": -0.35, "percent_on_the_guest": 0}, "lowest_empty_orbital": {"eV": 1.19, "percent_on_the_guest": 2}}, "0": {"nearest_atoms_Å": {"Al": [1.79, 1.9, 3.34], "Sb": [3.35]}, "guest_off_its_site_Å": 1.41, "largest_move_of_a_host_atom_Å": 0.56, "the_cell's_moment_μB": 0, "highest_filled_orbital": {"eV": -0.16, "percent_on_the_guest": 2}, "lowest_empty_orbital": {"eV": 1.19, "percent_on_the_guest": 1}}, "-1": {"nearest_atoms_Å": {"Al": [1.66, 2.05, 3.03, 3.24]}, "guest_off_its_site_Å": 1.32, "largest_move_of_a_host_atom_Å": 0.72, "the_cell's_moment_μB": 1, "moment_on_the_guest_μB": 0.0, "highest_filled_orbital": {"eV": 0.61, "percent_on_the_guest": 0}, "lowest_empty_orbital": {"eV": 1.14, "percent_on_the_guest": 1}}}}, "HSE06": {"moments_and_shares": "Hirshfeld's and Voronoi's, in our DFT code", "nearest_atoms_of_the_replaced_atom_Å": {"Al": [2.5, 2.5, 2.5, 2.5]}, "by_charge": {"+2": {"nearest_atoms_Å": {"Al": [1.89, 1.9], "As": [3.5, 3.5]}, "guest_off_its_site_Å": 1.1, "largest_move_of_a_host_atom_Å": 0.77, "the_cell's_moment_μB": 0, "highest_filled_orbital": {"eV": -0.39, "percent_on_the_guest": 0}, "lowest_empty_orbital": {"eV": 1.61, "percent_on_the_guest": 7}}, "0": {"nearest_atoms_Å": {"Al": [1.8, 1.9, 3.31, 3.35]}, "guest_off_its_site_Å": 1.4, "largest_move_of_a_host_atom_Å": 0.57, "the_cell's_moment_μB": 0, "highest_filled_orbital": {"eV": -0.17, "percent_on_the_guest": 2}, "lowest_empty_orbital": {"eV": 1.55, "percent_on_the_guest": 10}}, "-2": {"nearest_atoms_Å": {"Al": [1.62, 2.35, 2.78, 2.99]}, "guest_off_its_site_Å": 1.25, "largest_move_of_a_host_atom_Å": 0.96, "the_cell's_moment_μB": 0, "highest_filled_orbital": {"eV": 0.59, "percent_on_the_guest": 4}, "lowest_empty_orbital": {"eV": 1.85, "percent_on_the_guest": 2}}}}, "DD-RSH-CAM": {"moments_and_shares": "Hirshfeld's and Voronoi's, in our DFT code", "nearest_atoms_of_the_replaced_atom_Å": {"Al": [2.5, 2.5, 2.5, 2.5]}, "by_charge": {"+2": {"nearest_atoms_Å": {"Al": [1.87, 1.89], "As": [3.49, 3.49]}, "guest_off_its_site_Å": 1.1, "the_cell's_moment_μB": 0, "highest_filled_orbital": {"eV": -0.38, "percent_on_the_guest": 0}, "lowest_empty_orbital": {"eV": 1.67, "percent_on_the_guest": 7}}, "0": {"nearest_atoms_Å": {"Al": [1.79, 1.89, 3.3, 3.34]}, "guest_off_its_site_Å": 1.4, "largest_move_of_a_host_atom_Å": 0.57, "the_cell's_moment_μB": 0, "highest_filled_orbital": {"eV": -0.18, "percent_on_the_guest": 2}, "lowest_empty_orbital": {"eV": 1.61, "percent_on_the_guest": 10}}, "-2": {"nearest_atoms_Å": {"Al": [1.62, 2.33, 2.77, 2.98]}, "guest_off_its_site_Å": 1.24, "largest_move_of_a_host_atom_Å": 0.95, "the_cell's_moment_μB": 0, "highest_filled_orbital": {"eV": 0.56, "percent_on_the_guest": 4}, "lowest_empty_orbital": {"eV": 1.92, "percent_on_the_guest": 2}}}}}, "structure": {"host": {"relaxed_in": "r²SCAN+rVV10", "relaxed_by": "our DFT code", "cell": {"a": 4.179, "c": 5.918}, "sites": [["Al", "2g", 0, 0.5, 0.2691], ["Sb", "1a", 0, 0, 0], ["As", "1c", 0.5, 0.5, 0.5]], "starting_structure": "an ordered model of a disordered alloy, made by putting other elements into a structure from the Materials Project or the Crystallography Open Database and relaxing it with the learned potential PET-OMat"}, "defect_in_r²SCAN+rVV10": {"supercell_vectors_Å": [[-4.179, -8.358, -5.918], [4.179, -8.358, 5.918], [-8.358, 4.179, 5.918]], "the_16_nearest_atoms_from_the_guest_by_charge_Å": {"+2": [["Al", 1.31, 0.56, -1.21], ["Al", -0.57, -1.32, 1.22], ["As", -0.74, -3.4, -0.08], ["As", 3.4, 0.73, 0.07], ["Sb", 1.29, -1.39, -2.95], ["Sb", 1.37, -1.3, 2.96], ["Al", -0.82, 3.47, 1.72], ["Al", 3.47, -1.38, 1.39], ["Al", -3.51, 0.82, -1.72], ["Al", 1.36, -3.5, -1.4], ["Sb", 1.2, 2.72, -2.78], ["Sb", -2.76, -1.22, 2.76], ["Sb", 1.33, 2.84, 2.98], ["Sb", -2.86, -1.32, -2.98], ["Al", -2.88, -3.39, -1.35], ["Al", 3.42, 2.86, 1.36]], "0": [["Al", 1.18, -0.65, -1.19], ["Al", -0.87, 1.18, 1.21], ["Al", -2.98, -1.24, -0.85], ["Sb", 1.06, 1.12, 2.97], ["Al", -1.42, -2.85, 1.1], ["Sb", 1.09, 1.28, -2.93], ["As", 3.27, -0.91, 0.08], ["As", -1.07, 3.3, -0.06], ["Al", 3.19, 1.19, 1.43], ["Al", 1.08, 3.36, -1.32], ["Sb", 1.0, -2.85, -2.71], ["Sb", 0.8, -2.99, 2.8], ["Sb", -3.07, 0.95, -2.69], ["Sb", -3.03, 1.07, 2.87], ["Al", 3.08, -3.0, 1.44], ["As", 3.14, 3.3, 0.11]], "-1": [["Al", 1.14, -0.48, -1.11], ["Al", -1.27, 1.18, 1.09], ["Al", -2.89, -0.72, -0.55], ["Al", -1.44, -2.64, 1.18], ["As", 3.21, -0.65, 0.19], ["Sb", 0.78, 1.38, 2.92], ["Sb", 1.02, 1.5, -2.82], ["Al", 3.03, 1.45, 1.55], ["As", -1.16, 3.53, 0.09], ["Sb", 0.91, -2.64, -2.64], ["Al", 0.98, 3.57, -1.19], ["Sb", 0.75, -2.71, 2.9], ["Sb", -3.18, 1.27, -2.62], ["Al", 3.01, -2.74, 1.54], ["Sb", -3.16, 1.41, 3.06], ["Al", -1.15, 1.43, -4.31]]}}}, "notes": {"on all the methods": ["Charges from +2 to −4 were calculated, in a supercell of 48 atoms whose images lie 11.1 Å apart. There, at one mean-value k-point, away from Γ, VASP relaxed 106 defect structures with PBEsol, and then, with r²SCAN+rVV10, the best at each charge that the defect held. A relaxation stops, often at its first step in the second functional, once it is predicted to gain under 4 meV more in the first or 8 meV in the second (16 after its first step), and that gain is counted. One that runs out of steps may have up to 50 meV left. The size correction (after Kumagai and Oba) uses a static permittivity of 11.1 to 11.2 by axis. Of the structures in PBEsol, 60 began from random distortions, at charges of +2, +1, 0, −1 and −2. Where PBEsol left other forms near the best there, the lowest few were relaxed in r²SCAN+rVV10 too. Last, twelve in PBEsol began from the best structure of a nearby charge. That stage, with its finds carried to nearby charges, lowered the first supercell's own state by 0.15 eV at −2.", "Only the nearest neighbours are listed, so longer bonds may be left out.", "Every value leaves out spin–orbit coupling, which in r²SCAN+rVV10 narrows the host's gap by 0.17 eV (17%).", "The host was relaxed with its symmetry kept. On a coarser k-mesh that both codes took, VASP's gap with the supercell's PAW files differs from our DFT code's in HSE06 by +0.025 eV (+1.9%), and in DD-RSH-CAM by +0.101 eV (+7.2%). The conduction-band bottom is set by our DFT code's gap, so depths below it from VASP's cells would change by as much against VASP's own.", "DD-RSH-CAM's share of exact exchange comes from the electronic permittivity in r²SCAN, and wasn't made self-consistent. Fitted to the screening in the random-phase approximation on r²SCAN's bands, its inverse range is 1.17 Å⁻¹.", "The search can still miss a lower structure. In 91 settled defects of a random sample, twelve further random starting structures at each charge that they held lowered the least energy at some Fermi level by over 0.1 eV in 11, in r²SCAN's first supercell. The median of those falls was 0.4 eV (17% of the gap), and the largest 1.9 eV. Counting unstable charges too, 27 of 424 states fell by over 0.1 eV. This record's values include no such further random structures.", "At a charge of −2, the stage with random starts replaced the search's earlier state, for a gain of under 0.5 eV. That earlier state didn't go on to any larger supercell or hybrid, where it could be the lower. ", "To scale any error here, 0.1 eV is 7.5% of this crystal's gap in HSE06. The tests and other runs of ours that the methods' notes cite mostly used earlier builds of the programs."], "on r²SCAN+rVV10": ["Aligned by the mean electrostatic potential, HSE06's valence-band top lies 0.25 eV below r²SCAN+rVV10's, and its conduction-band bottom 0.06 eV above r²SCAN+rVV10's, whose gap is 1.02 eV with the supercell's settings. Unless it is said below, a deep level stays put while those edges move, so its depth changes by that edge's shift.", "With r²SCAN+rVV10, VASP also relaxed the states that are stable or nearly so in a larger supercell, of 96 atoms whose images lie 14.5 Å apart, and corrected them likewise. That changed their energies by 0.00 eV at +2, +0.02 eV at +1, −0.14 eV at 0, −0.10 eV at −1 and −0.12 eV at −2. In that cell they and the perfect crystal were last relaxed with four k-points in place of one, which by itself changed their energies by up to 0.19 eV. The results include those changes, while the structures and the relaxation that follows a capture are the first cell's. Any other charge takes the change of the nearest one that was repeated. Counting from the valence-band top, the first cell alone gave (+2/0) at 0.45 eV; (0/−1) at 1.25 eV. A still larger cell might move the formation energy by up to as much again, either way.", "The level (+2/0) takes more than one electron at once (negative U), and there the charge +1 lies 0.24 eV higher.", "At a charge of +2, it has 2 Al at 1.88 Å, where As had 4 Al at 2.50 Å (of which 2 Al are now 3.96 to 3.99 Å away), and lies 1.1 Å off the site, and 2 Al atoms have moved 0.7 Å away from the defect's site. At a charge of 0, it has 2 Al at 1.79 to 1.90 Å, where As had 4 Al at 2.50 Å (of which 2 Al are now 3.34 to 3.37 Å away), and lies 1.4 Å off the site. At a charge of −1, with one unpaired electron and 53% of the atoms' spin on two Al, one Sb and one As, it has 2 Al at 1.66 to 2.05 Å, where As had 4 Al at 2.50 Å (of which 2 Al are now 3.03 to 3.24 Å away), and lies 1.3 Å off the site, and one Al atom has moved 0.7 Å towards the defect's site.", "These energies put the crystal 37 meV per atom above its competing phases of other formulas, so it is taken as level with them, which narrows the chemical potentials' range or fixes them.", "At a charge of +2 the defect can capture an electron from the conduction-band bottom, which frees 0.72 eV. The atoms then move, by 4.8 amu^½ Å in mass-weighted distance, and give 0.44 eV to phonons, so the emission peaks at 0.28 eV. By the forces that set off that motion, the phonons' mean energy is 23 meV, and so the Huang–Rhys factor is 19. That makes the band 0.24 eV wide at half its height in the cold, and 0.37 eV at 300 K. The two states' parabolas cross 0.05 eV up, which is the classical barrier to capture without light. Any error in HSE06's gap passes into these energies. This capture is at the level (+2/+1), 0.61 eV above the valence-band top and 0.72 eV below the conduction-band bottom. That isn't among the levels above, since the state at a charge of +1 misses being stable by 0.24 eV where it comes nearest. In that state, with one unpaired electron and 34% of the atoms' spin on one Al, it has 2 Al at 1.78 to 1.91 Å, where As had 4 Al at 2.50 Å (of which 2 Al are now 3.43 to 3.90 Å away), and lies 1.2 Å off the site. Stiff modes rule the phonons' mean energy, so the Huang–Rhys factor is a lower bound. By these energies so much of what the capture frees goes to phonons that it would hardly give light, so its peak and width are only for information. In our tests of an earlier version of this method in GaN, emission peaks were 0.15 to 0.9 eV too low, or 4 to 26% of its gap.", "No sure result came of the search for a distortion that traps an electron at a charge of +2, so a lower state at a charge of +1 may have been missed.", "With the Fermi level at the valence-band top, the formation energy is 9.91 eV at a charge of −4. By these runs that charge is never stable, and in a larger cell the defect may not keep it.", "H₂ is taken as no richer than at 1000 K and 1 bar, and all else is at 0 K.", "At a charge of −2 and −3, where it isn't stable, the last carriers may be the band's own, which only so small a cell holds near the defect. The size correction reaches 1.7 eV in the first supercell, so the energy at a charge of −3 is less sure. The level (0/−1) lies inside r²SCAN's own conduction band, and would leave the gap if it moved with that edge to HSE06's. The level (0/−1) lies so near the conduction-band bottom that the charge −1 may not be stable.", "The chemical potentials rest on energies at 0 K in r²SCAN+rVV10, by our DFT code, of the elements, the host and any competing phases, each relaxed within its symmetry and searched for lower magnetic states in small cells. Those phases were picked from lists of known and predicted crystals by earlier calculations and learned potentials' estimates, so one may have been missed. Unmeasured cells that seem to be only the host with a little of the guest weren't counted."], "on HSE06": ["Our DFT code then relaxed the perfect cell and seven of the defect's structures in HSE06, on the same lattice but without dispersion forces. The perfect cell's atoms moved by up to 0.01 Å, which gained 0.01 eV, and the defect's structures were given the same moves beforehand. The valence-band top and the gap of 1.34 eV are HSE06's by our DFT code for the crystal's own cell, whose atoms were relaxed likewise, but on a k-mesh and with its symmetry kept. That widened the gap by 0.01 eV.", "At each structure's end our DFT code searched for a lower electronic state, with the net spin free. The atoms were held in that search, so it can miss a state that is lower only once they have moved. For the states that count it found none more than 0.03 eV lower.", "With r²SCAN+rVV10, VASP also relaxed the states that are stable or nearly so in a larger supercell, of 96 atoms whose images lie 14.5 Å apart, and corrected them likewise. That changed their energies by 0.00 eV at +2, +0.02 eV at +1, −0.14 eV at 0, −0.10 eV at −1 and −0.12 eV at −2. In that cell they and the perfect crystal were last relaxed with four k-points in place of one, which by itself changed their energies by up to 0.19 eV. HSE06 wasn't run in that cell, and its energies at those charges are given the same changes. Any other charge takes the change of the nearest one that was repeated.", "As the Fermi level rises through the gap, the defect's charge goes from +2 to 0, then −2. (+2/0) lies 0.41 eV above the valence-band top and 0.93 eV below the conduction-band bottom. It takes more than one electron at once (negative U), and there the charge +1 lies 0.30 eV higher. (0/−2) lies 1.29 eV above the valence-band top and 0.05 eV below the conduction-band bottom. It takes more than one electron at once, but there the charge −1 lies 0.03 eV higher, so near that a negative U isn't shown.", "Counting from the valence-band top, the study from r²SCAN+rVV10's energies, in HSE06's gap of 1.33 eV on r²SCAN's structure, has (+2/0) at 0.37 eV; (0/−1) at 1.30 eV.", "At a charge of +2, it has 2 Al at 1.90 Å, where As had 4 Al at 2.50 Å (of which 2 Al are now 4.02 Å away), and lies 1.1 Å off the site, and 2 Al atoms have moved 0.8 Å away from the defect's site. At a charge of 0, it has 2 Al at 1.80 to 1.90 Å, where As had 4 Al at 2.50 Å (of which 2 Al are now 3.31 to 3.35 Å away), and lies 1.4 Å off the site. At a charge of −2, it has 2 Al at 1.62 to 2.35 Å, where As had 4 Al at 2.50 Å (of which 2 Al are now 2.78 to 2.99 Å away), and lies 1.2 Å off the site, and one Al atom has moved 1.0 Å towards the defect's site.", "The defect's own relaxation in HSE06 gained 0.01 eV at +2, 0.01 eV at +1, 0.01 eV at 0, 0.01 eV at −1, 0.02 eV at −2, 0.02 eV at −3 and 0.02 eV at −4.", "The following capture's numbers are only for information, and aren't settled, since one of its two states isn't counted as stable. At a charge of +1 the defect can capture a hole from the valence-band top, which frees 0.71 eV. The atoms then move, by 5.0 amu^½ Å in mass-weighted distance, and give 0.75 eV to phonons, which is more than that, so it gives off no light. Of that relaxation, 0.06 eV is the correction for the cell's size, mostly for the ions' polarisation beyond it. The motion and its forces are only those within the cell. By the forces that set off that motion, the phonons' mean energy is 36 meV, and so the Huang–Rhys factor is 21. The two states' parabolas cross 0.00 eV up, which is the classical barrier to capture without light. Any error in HSE06's gap passes into these energies. This capture is at the level (+2/+1), 0.71 eV above the valence-band top and 0.63 eV below the conduction-band bottom. That isn't among the levels above, since the state at a charge of +1 misses being stable by 0.30 eV where it comes nearest. In that state, with one unpaired electron and 38% of the atoms' spin on one Al, it has 2 Al at 1.78 to 1.92 Å, where As had 4 Al at 2.50 Å (of which 2 Al are now 3.43 to 3.92 Å away), and lies 1.2 Å off the site.", "That near the conduction-band bottom, and at so high a charge, (0/−2) may not lie in the gap at all, given the error of the correction for the cell's size. No sure result came of the search for a distortion that traps an electron at a charge of +2, so a lower state at a charge of +1 may have been missed."], "on DD-RSH-CAM": ["Our DFT code then relaxed the perfect cell and seven of the defect's structures in DD-RSH-CAM, on the same lattice but without dispersion forces. The perfect cell's atoms moved by up to 0.01 Å, which gained 0.00 eV, and the defect's structures were given the same moves beforehand. The valence-band top and the gap of 1.42 eV are DD-RSH-CAM's by our DFT code for the crystal's own cell, whose atoms were relaxed likewise, but on a k-mesh and with its symmetry kept. That widened the gap by 0.01 eV. DD-RSH-CAM's share of exact exchange falls from 100% at short range to 11% at long range, which is the inverse of the crystal's electronic permittivity, and is half way between at 0.4 Å.", "At each structure's end our DFT code searched for a lower electronic state, with the net spin free. The atoms were held in that search, so it can miss a state that is lower only once they have moved. For the states that count it found none more than 0.03 eV lower.", "With r²SCAN+rVV10, VASP also relaxed the states that are stable or nearly so in a larger supercell, of 96 atoms whose images lie 14.5 Å apart, and corrected them likewise. That changed their energies by 0.00 eV at +2, +0.02 eV at +1, −0.14 eV at 0, −0.10 eV at −1 and −0.12 eV at −2. In that cell they and the perfect crystal were last relaxed with four k-points in place of one, which by itself changed their energies by up to 0.19 eV. DD-RSH-CAM wasn't run in that cell, and its energies at those charges are given the same changes. Any other charge takes the change of the nearest one that was repeated.", "As the Fermi level rises through the gap, the defect's charge goes from +2 to 0, then −2. (+2/0) lies 0.41 eV above the valence-band top and 1.01 eV below the conduction-band bottom. It takes more than one electron at once (negative U), and there the charge +1 lies 0.30 eV higher. (0/−2) lies 1.31 eV above the valence-band top and 0.11 eV below the conduction-band bottom. It takes more than one electron at once, but there the charge −1 lies 0.02 eV higher, so near that a negative U isn't shown.", "Counting from the valence-band top, the study from r²SCAN+rVV10's energies, in HSE06's gap of 1.3 eV, has (+2/0) at 0.37 eV; (0/−1) at 1.30 eV. That puts (+2/0) 0.96 eV and (0/−1) 0.03 eV below HSE06's conduction-band bottom.", "At a charge of +2, it has 2 Al at 1.88 Å, where As had 4 Al at 2.50 Å (of which 2 Al are now 4.01 Å away), and lies 1.1 Å off the site, and 2 Al atoms have moved 0.7 to 0.8 Å away from the defect's site. At a charge of 0, it has 2 Al at 1.79 to 1.89 Å, where As had 4 Al at 2.50 Å (of which 2 Al are now 3.30 to 3.34 Å away), and lies 1.4 Å off the site. At a charge of −2, it has 2 Al at 1.62 to 2.33 Å, where As had 4 Al at 2.50 Å (of which 2 Al are now 2.77 to 2.98 Å away), and lies 1.2 Å off the site, and one Al atom has moved 1.0 Å towards the defect's site.", "The defect's own relaxation in DD-RSH-CAM gained 0.01 eV at +2, 0.01 eV at +1, 0.01 eV at 0, 0.01 eV at −1, 0.02 eV at −2, 0.02 eV at −3 and 0.02 eV at −4.", "The following capture's numbers are only for information, and aren't settled, since one of its two states isn't counted as stable. At a charge of +1 the defect can capture a hole from the valence-band top, which frees 0.71 eV. The atoms then move, by 5.0 amu^½ Å in mass-weighted distance, and give 0.73 eV to phonons, which is more than that, so it gives off no light. Of that relaxation, 0.05 eV is the correction for the cell's size, mostly for the ions' polarisation beyond it. The motion and its forces are only those within the cell. By the forces that set off that motion, the phonons' mean energy is 36 meV, and so the Huang–Rhys factor is 20. The two states' parabolas cross 0.00 eV up, which is the classical barrier to capture without light. Any error in DD-RSH-CAM's gap passes into these energies. This capture is at the level (+2/+1), 0.71 eV above the valence-band top and 0.71 eV below the conduction-band bottom. That isn't among the levels above, since the state at a charge of +1 misses being stable by 0.30 eV where it comes nearest. In that state, with one unpaired electron and 37% of the atoms' spin on one Al, it has 2 Al at 1.77 to 1.91 Å, where As had 4 Al at 2.50 Å (of which 2 Al are now 3.42 to 3.91 Å away), and lies 1.2 Å off the site.", "That near the conduction-band bottom, and at so high a charge, (0/−2) may not lie in the gap at all, given the error of the correction for the cell's size. No sure result came of the search for a distortion that traps an electron at a charge of +2, so a lower state at a charge of +1 may have been missed."]}, "run_times": ["HSE06 single point, with a search for lower states, in our DFT code, 2 runs (48 atoms): 136 to 603 s each on 8 vCPUs (Intel Xeon).", "HSE06 relaxation, with a search for lower states, in our DFT code, 9 runs (48 atoms): 164 to 930 s each on 8 vCPUs (AMD EPYC, Intel Xeon).", "HSE06 band edges of the host in our DFT code, 2 runs (4 atoms): 21 s each on 16 vCPUs (Intel Xeon).", "HSE06 relaxation of the host's own cell in our DFT code (4 atoms): 9 s on 8 vCPUs (AMD EPYC).", "DD-RSH-CAM single point, with a search for lower states, in our DFT code, 2 runs (48 atoms): 140 to 384 s each on 8 vCPUs (Intel Xeon).", "DD-RSH-CAM relaxation, with a search for lower states, in our DFT code, 9 runs (48 atoms): 315 to 1,571 s each on 8 vCPUs (AMD EPYC, Intel Xeon).", "DD-RSH-CAM band edges of the host in our DFT code, 2 runs (4 atoms): 25 to 28 s each on 16 vCPUs (Intel Xeon).", "DD-RSH-CAM relaxation of the host's own cell in our DFT code (4 atoms): 16 s on 8 vCPUs (Intel Xeon).", "HSE06 single point of a reference in our DFT code, 2 runs (2 atoms): 5 to 65 s each on 8 vCPUs (AMD EPYC).", "r²SCAN+rVV10 single point, with a search for lower states, in our DFT code, 4 runs (48 atoms): 50 to 94 s each on 8 vCPUs (AMD EPYC, Intel Xeon).", "r²SCAN+rVV10 single point of a reference in our DFT code, 2 runs (2 atoms): 4 to 17 s each on 8 vCPUs (AMD EPYC, Intel Xeon).", "G₀W₀ of the host in our DFT code (4 atoms): 15 s on 16 vCPUs (Intel Xeon).", "G₀W₀ of a doped supercell in our DFT code, 2 runs (48 atoms): 57 s each on 16 vCPUs (Intel Xeon)."]}